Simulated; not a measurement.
{"material": "TaB₂ on AlN(0001)", "family": "contacts to nitride semiconductors", "design": {"semiconductor": "AlN", "face": "(0001)", "contact": "TaB2"}, "name": "TaB₂ on AlN(0001)", "semiconductor": "AlN", "semiconductor_face": "(0001)", "contact": "TaB2", "contact_structure": "AlB₂ type", "contact_space_group": "P6/mmm", "spin": "none, so any magnetic order is left out", "terminating_element": null, "segregated_element": null, "method": "Periodic cells of alternating semiconductor and contact, each with two interfaces and its own orientation of the contact, which takes the strain. The learned potential PET-MAD chose each cell's endings and arrangement. Our DFT code then relaxed all but the semiconductor's middle in r²SCAN (PAW, 480 eV). A barrier joins r²SCAN's Fermi level to the bulk's HSE06 band edges through the electrostatic potential in that middle, with spin–orbit coupling in the valence edge. It is the named face's, and the interface energy is the mean of that face's and the opposite one's. The interface energy is against the bulk semiconductor and the strained contact, whose strain energy is the learned potential's, at the chemical potentials given, which are in the middle of any range that is left free, and against the pure element for any added atoms. That with no reservoir has each cell at the potentials that favour it least, of those that the two crystals allow. A relaxation has settled once its forces are under 0.12 eV/Å and the next step promises under 0.03 eV, or once they are under 0.35 eV/Å and two steps have gained under 0.03 eV.", "check_against_measurements": {"summary": "This method failed its comparison with measurements on such contacts. Against published electron barriers of 13 contacts on GaN and AlN, it was 1.16 eV off (root mean square), though studies of n-type and p-type layers differ by more than that among themselves. Within one study, the difference between two contacts was 1.00 eV off, which is worse than the 0.42 eV of predicting none. AlGaN₂, BN, most compounds and interface energies are unchecked. That comparison came before the search was made to favour stoichiometric faces, and a rerun of most of its cases was still worse than predicting none. The calculated gaps of GaN and AlN are 3.15 and 5.61 eV, against a measured 3.43 (Liu et al., MRS Proceedings) and 6.02 (Physical Review B 82, 075208, 2010). So these values are this method's, and aren't known to be a real contact's.", "properties": {}}, "notes": ["with one cell, the barrier is that of the arrangement found, and another search could give a different one", "on this polar face the barrier is rough, as the potential's slope in the semiconductor's middle is followed in a straight line to the face", "every interface is clean and at 0 K; the search lets the outer 3 to 4 Å of each crystal mix, which for a reactive metal can take up most or all of the contact, as that may be only 11 Å thick", "the search is short and can miss the lowest arrangement, and the barriers have no image lowering or band bending", "the k-mesh is shifted to leave out the zone's centre, so states at a band's very edge aren't sampled; a negative barrier means that the Fermi level lies in the band, and its size is rough", "VASP supplied the band edges' small steps from the k-mesh to the true extrema, and the spin–orbit shift", "in choosing the cells, any more or less N than a stoichiometric face has was priced at whichever end of the semiconductor's range of chemical potentials favours it least", "the search could add or remove outer atoms, so the element that meets the contact needn't be the one that usually ends this face"], "electron_barrier_eV": 2.72, "hole_barrier_eV": 2.89, "hse06_band_gap_eV": 5.61, "interface_energy_J_per_m2": 1.53, "interface_energy_with_no_reservoir_J_per_m2": 1.53, "values_are": "means over the cells", "cells_without_a_result": 0, "barrier_standard_error_eV": 0.27, "barrier_standard_error_is": "from the 0.27 eV by which such a contact's cells usually scatter", "chemical_potentials_against_the_elements_eV": {"Al": -1.63, "N": -1.63, "Ta": -1.02, "B": -0.51}, "cells": [{"contact_face": "(0001)", "contact_strains_percent": [0.5, 0.5], "area_angstrom2": 25.1, "formula": "Al27B24N27Ta12", "electron_barrier_eV": 2.72, "hole_barrier_eV": 2.89, "interface_energy_J_per_m2": 1.53, "rough_electron_barrier_at_the_opposite_face_eV": 2.69, "k_mesh": [6, 6, 1], "largest_force_eV_per_angstrom": 0.02, "relaxation_settled": true, "thickest_mixed_layer_angstrom": 0.0, "contact_atoms": 36, "contact_atoms_over_3.6_angstrom_from_the_semiconductors": 27, "structure_from_the_learned_potential": {"lattice_angstrom": [[0.0, 5.38, 0.0], [-4.659, -2.69, 0.0], [-0.0, 0.015, 36.351]], "species": ["B", "B", "B", "B", "B", "B", "Ta", "Ta", "Ta", "N", "N", "N", "Al", "Al", "Al", "N", "N", "N", "Al", "Al", "Al", "N", "N", "N", "Al", "Al", "Al", "N", "N", "N", "Al", "Al", "Al", "N", "N", "N", "Al", "Al", "Al", "N", "N", "N", "Al", "Al", "Al", "N", "N", "N", "Al", "Al", "Al", "N", "N", "N", "Al", "Al", "Al", "N", "N", "N", "Al", "Al", "Al", "B", "B", "B", "B", "B", "B", "Ta", "Ta", "Ta", "B", "B", "B", "B", "B", "B", "Ta", "Ta", "Ta", "B", "B", "B", "B", "B", "B", "Ta", "Ta", "Ta"], "cartesian_positions_angstrom": [[-3.102, 1.787, -13.935], [0.003, 1.787, -13.935], [-1.55, -0.903, -13.935], [0.003, 3.581, -13.933], [-3.103, -1.799, -13.933], [-1.55, 0.891, -13.933], [0.004, -0.005, -12.338], [-3.102, -0.005, -12.338], [-1.549, 2.684, -12.338], [-4.656, 2.686, -10.255], [-3.103, -0.003, -10.255], [-1.55, 2.686, -10.255], [-4.657, -0.9, -9.662], [-1.551, 4.48, -9.662], [-3.104, 1.79, -9.662], [0.0, 1.791, -7.785], [-3.106, 1.791, -7.785], [-1.553, -0.898, -7.785], [-3.106, -0.002, -7.165], [-1.553, 2.688, -7.165], [-4.659, -2.692, -7.165], [-3.106, -0.001, -5.282], [-0.0, -0.001, -5.282], [-1.553, 2.689, -5.282], [-0.0, 1.792, -4.671], [-1.553, 4.482, -4.671], [-3.106, 1.792, -4.671], [0.0, 1.793, -2.781], [-1.553, 4.483, -2.781], [-3.106, 1.793, -2.781], [-3.106, 0.0, -2.193], [0.0, 0.0, -2.193], [-1.553, 2.69, -2.193], [-3.106, 0.0, -0.294], [0.0, 0.0, -0.294], [-1.553, 2.69, -0.294], [0.0, 1.793, 0.294], [-1.553, 4.483, 0.294], [-3.106, 1.793, 0.294], [0.0, 1.793, 2.193], [-1.553, 4.483, 2.193], [-3.106, 1.793, 2.193], [-3.106, 0.0, 2.781], [0.0, 0.0, 2.781], [-1.553, 2.69, 2.781], [-3.106, 0.0, 4.683], [-0.0, 0.001, 4.683], [-1.554, 2.69, 4.683], [-0.0, 1.794, 5.269], [-1.553, 4.484, 5.268], [-3.106, 1.794, 5.268], [-3.105, 1.796, 7.174], [-1.554, -0.894, 7.174], [0.0, 1.794, 7.174], [-3.107, 0.002, 7.755], [-0.0, 0.001, 7.755], [-1.552, 2.692, 7.755], [-3.107, 0.002, 9.67], [-1.553, 2.692, 9.67], [-0.0, 0.001, 9.67], [-0.001, 1.795, 10.252], [-3.106, 1.796, 10.252], [-1.554, -0.894, 10.252], [-4.654, -0.892, 12.483], [-3.102, 1.798, 12.483], [-1.549, 4.488, 12.483], [-3.101, 3.59, 12.489], [-1.548, 0.901, 12.489], [-4.654, 0.901, 12.489], [-3.103, 0.006, 14.172], [-1.55, 2.696, 14.172], [-4.656, -2.684, 14.172], [-1.55, -0.89, 15.788], [-3.103, 1.8, 15.788], [-4.656, -0.89, 15.788], [-3.104, -1.786, 15.8], [-4.656, 0.904, 15.8], [-1.551, 0.904, 15.8], [-3.103, 0.007, 17.43], [-4.656, -2.683, 17.43], [-1.55, 2.696, 17.43], [-1.55, -0.89, 19.1], [-3.103, 1.8, 19.1], [-4.656, -0.89, 19.1], [-3.103, -1.786, 19.1], [-4.656, 0.904, 19.1], [-1.55, 0.904, 19.1], [-3.103, 0.007, 20.751], [-4.656, -2.683, 20.751], [-1.55, 2.697, 20.751]]}, "structure_relaxed_in_r2scan": {"lattice_angstrom": [[0.0, 5.38, 0.0], [-4.659, -2.69, 0.0], [0.0, 0.005, 36.284]], "species": ["B", "B", "B", "B", "B", "B", "Ta", "Ta", "Ta", "N", "N", "N", "Al", "Al", "Al", "N", "N", "N", "Al", "Al", "Al", "N", "N", "N", "Al", "Al", "Al", "N", "N", "N", "Al", "Al", "Al", "N", "N", "N", "Al", "Al", "Al", "N", "N", "N", "Al", "Al", "Al", "N", "N", "N", "Al", "Al", "Al", "N", "N", "N", "Al", "Al", "Al", "N", "N", "N", "Al", "Al", "Al", "B", "B", "B", "B", "B", "B", "Ta", "Ta", "Ta", "B", "B", "B", "B", "B", "B", "Ta", "Ta", "Ta", "B", "B", "B", "B", "B", "B", "Ta", "Ta", "Ta"], "cartesian_positions_angstrom": [[-3.108, 1.794, -13.91], [-0.002, 1.794, -13.91], [-1.555, -0.896, -13.91], [-0.006, 3.589, -13.906], [-3.111, -1.791, -13.906], [-1.558, 0.899, -13.906], [-0.002, 0.001, -12.31], [-3.108, 0.001, -12.31], [-1.556, 2.691, -12.31], [-4.66, 2.69, -10.214], [-3.107, 0.0, -10.214], [-1.554, 2.69, -10.214], [-4.66, -0.896, -9.662], [-1.554, 4.483, -9.662], [-3.107, 1.794, -9.662], [0.0, 1.793, -7.758], [-3.106, 1.793, -7.758], [-1.553, -0.897, -7.758], [-3.106, -0.0, -7.17], [-1.553, 2.69, -7.17], [-4.659, -2.69, -7.17], [-3.106, -0.0, -5.269], [0.0, -0.0, -5.269], [-1.553, 2.69, -5.269], [0.0, 1.793, -4.681], [-1.553, 4.483, -4.681], [-3.106, 1.793, -4.681], [0.0, 1.793, -2.781], [-1.553, 4.483, -2.781], [-3.106, 1.793, -2.781], [-3.106, 0.0, -2.193], [0.0, 0.0, -2.193], [-1.553, 2.69, -2.193], [-3.106, 0.0, -0.294], [0.0, 0.0, -0.294], [-1.553, 2.69, -0.294], [0.0, 1.793, 0.294], [-1.553, 4.483, 0.294], [-3.106, 1.793, 0.294], [0.0, 1.793, 2.193], [-1.553, 4.483, 2.193], [-3.106, 1.793, 2.193], [-3.106, 0.0, 2.781], [0.0, 0.0, 2.781], [-1.553, 2.69, 2.781], [-3.105, 0.0, 4.681], [0.001, 0.0, 4.681], [-1.552, 2.69, 4.681], [0.001, 1.793, 5.27], [-1.552, 4.483, 5.27], [-3.105, 1.793, 5.27], [-3.104, 1.793, 7.17], [-1.551, -0.896, 7.17], [0.002, 1.793, 7.17], [-3.104, 0.0, 7.76], [0.002, 0.0, 7.76], [-1.551, 2.69, 7.76], [-3.103, 0.0, 9.659], [-1.55, 2.69, 9.659], [0.003, -0.0, 9.659], [0.004, 1.793, 10.258], [-3.102, 1.793, 10.258], [-1.55, -0.897, 10.258], [-4.661, -0.891, 12.491], [-3.108, 1.798, 12.491], [-1.555, 4.488, 12.491], [-3.108, 3.592, 12.496], [-1.555, 0.902, 12.496], [-4.661, 0.902, 12.496], [-3.11, 0.007, 14.157], [-1.557, 2.696, 14.157], [-4.663, -2.683, 14.157], [-1.562, -0.887, 15.769], [-3.115, 1.803, 15.769], [-4.668, -0.887, 15.769], [-3.104, -1.79, 15.786], [-4.657, 0.9, 15.786], [-1.551, 0.9, 15.786], [-3.11, 0.007, 17.429], [-4.663, -2.683, 17.429], [-1.557, 2.697, 17.429], [-1.56, -0.888, 19.072], [-3.113, 1.802, 19.072], [-4.666, -0.888, 19.072], [-3.108, -1.788, 19.063], [-4.66, 0.902, 19.063], [-1.555, 0.902, 19.063], [-3.111, 0.008, 20.677], [-4.664, -2.682, 20.677], [-1.558, 2.697, 20.677]]}}], "run_times": ["structure search with the learned potential PET-MAD, 2 runs (90 to 209 atoms): 494 to 1,077 s each on 16 vCPUs (AMD EPYC).", "r²SCAN relaxation in our DFT code (90 atoms): 119 s on 16 vCPUs (AMD EPYC).", "r²SCAN single point in our DFT code (90 atoms): 193 s on 16 vCPUs (Intel Xeon)."]}